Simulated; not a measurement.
{"formula": "Sr2FeWO6", "space_group": "P-1", "property": "refractive index and optical absorption", "method": {"name": "r²SCAN+U by independent particles, moved to HSE06's gap, without excitons, local fields, phonons or spin–orbit coupling", "program": "dft", "known_error": "We have no test on magnets, and in our tests on 54 other crystals with direct gaps over 1.2 eV, it missed the refractive index measured below the gap by 3% on average."}, "notes": ["In a magnet one shift for all transitions is crude, and those within an ion's own shell, which colour many such crystals, are missing. If p, d or f levels of W form a band edge, spin–orbit coupling mixes them, which can brighten a weak or forbidden transition, though not one that parity forbids, and can shrink the spread between polarisations.", "The onsets share the error of HSE06's gap. In our tests on 44 magnetic insulators of 3d metals, HSE06 missed the measured gap, mostly an edge of absorption, by 0.7 eV on average, and was usually too wide.", "The remaining notes are on the crystal's structure and ground state.", "In our tests on oxides, the gap in r²SCAN with a U missed measured ones by 0.5 eV on average, and was about as often too wide as too narrow.", "r²SCAN+U can choose the wrong magnetic order, or give one to a crystal that really has none."], "caution": "The crystal's structure or ground state is in some doubt; see the notes after the results.", "values": {"refractive_index_at_long_wavelengths": 2.23, "electronic_permittivity": 4.95, "refractive_index_at_589_nm": 2.51, "refractive_index_at_589_nm_by_polarisation": {"at 35° from b": 2.42, "at 19° from a": 2.46, "at 47° from c": 2.64}, "birefringence_at_long_wavelengths": 0.054, "birefringence_at_589_nm": 0.217, "abbe_number": null, "onset_of_direct_absorption_at_1_per_μm_eV": 2.21, "onset_above_band_gap_eV": 0.15, "onset_of_direct_absorption_at_10_per_μm_eV": 2.37, "direct_absorption_at_589_nm_per_μm": 0, "efficiency_of_an_ideal_solar_cell_0.5_μm_thick_by_direct_absorption_percent": 15.4}, "structure": {"cell": {"a": 5.578, "b": 5.662, "c": 9.701, "alpha": 89.45, "beta": 73.37, "gamma": 60.85}, "sites": [["Sr", "2i", 0.2422, 0.3795, 0.1267], ["Sr", "2i", 0.2523, 0.8744, 0.6218], ["Fe", "1a", 0, 0, 0], ["Fe", "1g", 0, 0.5, 0.5], ["W", "2i", 0.4943, 0.7521, 0.2485], ["O", "2i", 0.201, 0.8559, 0.1537], ["O", "2i", 0.2299, 0.3471, 0.6524], ["O", "2i", 0.2408, 0.0931, 0.3791], ["O", "2i", 0.2629, 0.5914, 0.8801], ["O", "2i", 0.3095, 0.583, 0.3807], ["O", "2i", 0.3294, 0.0866, 0.8838]], "relaxed_in": "r²SCAN+U (U = 2.5 eV on Fe and 3 eV on W)", "starting_structure": "a calculated one from the Materials Project"}, "ground_state": {"method": "r²SCAN+U", "program": "dft", "energy_above_hull_meV_per_atom": 0, "magnetic_order": "antiferromagnetic"}, "notes_on_the_results": {"notes": ["Every transition is moved up by 0.35 eV, which makes the least direct gap 2.13 eV, as in HSE06. The band gap in HSE06 is 2.06 eV, and without phonons nothing is absorbed between the two.", "The transition across r²SCAN+U's least direct gap is forbidden or nearly so: its Kane energy 2|p|²/m is under 0.01 eV. The first transition at that point whose mean Kane energy is 1 eV or more lies 2.52 eV higher.", "Some polarisation reaches 1 per μm at 2.18 eV, and at 2.37 eV all of them do, a spread of 0.19 eV. The first polarisation lies at 30° from c and the last at 35° from b, 88° apart.", "Up to 9 eV, the mean ε₂, smoothed by 0.1 eV, has peaks of 3.2 at 2.6 eV, 1.4 at 3.9 eV and 7.1 at 5.5 eV.", "The mean index rises by 0.1049 from 656 to 486 nm, for an Abbe number of 14.4, which doesn't count, since the crystal absorbs at or near those wavelengths.", "Sunlight (AM1.5G) offers 13.4 mA/cm² above the band gap of 2.06 eV, of which a film 500 nm thick on a mirror, with no reflection at its front, absorbs 9.6 by direct transitions. With only the radiative loss of a perfect absorber with that gap, a film's efficiency would be 15.4%.", "The remaining notes are on the crystal's structure and ground state.", "The crystal's relaxation began in space group P1 with 20 atoms in the primitive cell, and ended within 0.03 Å of the higher symmetry of space group P-1.", "The lowest calculated mixture of competing phases rests on the fitted energy of Fe, with which that metal's compounds are usually off by 0.1 eV for each of its atoms, and seldom by over 0.3. Alloys and other metal-rich compounds of Fe are left out in r²SCAN+U, and one of them might lower the mixture."]}, "run_times": {"this_property": ["HSE06 single point with band energies, 2 runs (40 atoms, 18 k-points, bands at 7 k-points, spin-polarised): 2.6 to 2.9 min each on 32 vCPUs (AMD EPYC).", "PBEsol+U single point, 2 runs (40 atoms, 8 k-points, spin-polarised): 35 to 57 s each on 4 vCPUs (AMD EPYC).", "PBEsol+U search for the lowest filling of the orbitals (40 atoms, 8 k-points, spin-polarised, light settings): 2.1 min on 4 vCPUs (AMD EPYC).", "r²SCAN+U single point with independent-particle optics (40 atoms, 84 k-points, 364 bands, k·p interpolation between the k-points, spin-polarised): 8.6 min on 16 vCPUs (AMD EPYC).", "r²SCAN+U single point with independent-particle optics (40 atoms, 84 k-points, 1 k-point for the optics, 135 empty bands, spin-polarised): 9.4 min on 16 vCPUs (AMD EPYC).", "Together these used 8.0 vCPU-hours."]}}